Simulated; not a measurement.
{"formula": "KCu2H3Se2O10", "space_group": "C2/m", "property": "magnetic ordering temperature, exchange couplings and magnons", "method": {"name": "r²SCAN+U (U = 3 eV on Cu) fit to collinear orders' energies, with a classical Monte Carlo", "program": "The DFT code and UppASD 6.0.2", "known_error": "Our tests had too few crystals with such spins to give its error."}, "notes": ["These values belong to the calculated collinear order, which may well not be the real one, and another order would have others.", "The couplings are from the energies of collinear orders, with the relaxed crystal held. 14 runs were made, in cells of up to 36 atoms. The k-meshes have 24 to 48 points.", "Without a U, this fit gave KCuF₃ five times its measured temperature, so with spins on Cu its temperatures may be far too high.", "The model leaves out anisotropy, which can hold a collinear order against a small gain.", "The Curie–Weiss temperature is much rougher than an ordering temperature, and can have the wrong sign where couplings compete.", "A coupling's neighbours are the number of such pairs that an atom of its first site has, on average.", "With the same couplings, quantum spins S would have mean-field and Curie–Weiss temperatures (S + 1)/S times as large as these classical ones.", "With a U the couplings and magnons may still be too strong. Classical spins order too low, which can hide that in the temperature.", "The remaining notes are on the crystal's structure and ground state.", "In our tests on ten oxides and oxychlorides of divalent Cu, the gap in r²SCAN with a U missed measured ones by 0.4 eV on average, and was from 1.0 too narrow to 0.4 too wide.", "r²SCAN+U can choose the wrong magnetic order, or give one to a crystal that really has none."], "caution": "The crystal's structure or ground state is in some doubt; see the notes after the results.", "structure": {"cell": {"a": 9.112, "b": 6.43, "c": 7.88, "beta": 117.43}, "sites": [["K", "2a", 0, 0, 0], ["Cu", "4f", 0.25, 0.25, 0.5], ["H", "2c", 0, 0, 0.5], ["H", "4i", 0.1958, 0, 0.7069], ["Se", "4i", 0.4227, 0, 0.2121], ["O", "4i", 0.1506, 0, 0.5679], ["O", "4i", 0.3025, 0, 0.9837], ["O", "4i", 0.3126, 0, 0.3296], ["O", "8j", 0.0403, 0.2879, 0.2708]], "relaxed_in": "r²SCAN+U (U = 3 eV on Cu)", "starting_structure": "a calculated one from the Materials Cloud three-dimensional crystals database, as copied in the data set Massive Atomic Diversity"}, "values": {"curie_temperature_K": null, "mean_field_temperature_K": null, "curie_weiss_temperature_K": 3.6, "model_keeps_the_order": false, "magnon_bandwidth_meV": null, "mean_spins_with_what_they_induce_μB": {"Cu": 1.0}, "chief_couplings": [{"pair": "Cu–Cu", "distance_Å": 3.22, "neighbours": 2, "J_meV": 0.4}, {"pair": "Cu–Cu", "distance_Å": 4.56, "neighbours": 2, "J_meV": -0.17}, {"pair": "Cu–Cu", "distance_Å": 5.58, "neighbours": 4, "J_meV": 0.14}, {"pair": "Cu–Cu", "distance_Å": 7.06, "neighbours": 2, "J_meV": -0.05}]}, "ground_state": {"method": "r²SCAN+U", "program": "dft", "energy_above_hull_meV_per_atom": 0, "magnetic_order": "ferromagnetic", "kind_of_order_is_decided_in_this_method": false}, "notes_on_the_results": {"notes": ["They are fitted to E = −Σ J e·e over pairs of unit vectors, so a positive J favours parallel spins. There are 6 couplings, out to 7.1 Å, which take in those of longer bonds. Of the couplings, 1 is too small to tell from none, and taken as none. The fit misses the energies by 0.01 meV per spin, where those energies span 1.4 meV per spin.", "All of one atom's couplings add up to: Cu +0.92 meV.", "Cooled in UppASD, the model ends in another collinear order, 0.10 meV per spin below this order. That gain is 18.0% of the cooled state's energy. In that state the Cu–Cu pairs at 7.06 Å that are parallel in this order have a mean cosine of −1.00.", "In a classical Monte Carlo (UppASD) the cooled state orders at 2.6 K, against 4.3 K in mean field. Since that state isn't the collinear order that was calculated, neither of its temperatures is given as a value.", "The remaining notes are on the crystal's structure and ground state.", "The magnetic order is undecided, since the lowest states are too close to rank with confidence."]}, "run_times": {"this_property": ["r²SCAN+U single point, 13 runs (spin-polarised): from 10 s (18 atoms, 48 k-points) to 21 s (36 atoms, 24 k-points) on 16 vCPUs (AMD EPYC), summing to 3.2 min.", "r²SCAN+U single point (18 atoms, 48 k-points, spin-polarised): 22 s on 4 vCPUs (AMD EPYC).", "UppASD, classical Heisenberg Monte Carlo temperature scan with the model's ground state (2 spins and 10 couplings per cell, supercells of some thousands of spins): 25 s on 16 vCPUs (AMD EPYC).", "Together these used 59 vCPU-minutes."]}}